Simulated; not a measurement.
{"formula": "YScTe2", "space_group": "R-3m", "property": "band gap", "method": {"name": "HSE06, without phonons or spin–orbit coupling", "program": "our DFT code", "known_error": "In our tests HSE06 closed several narrow gaps, of up to 0.3 eV, and an optical one of 0.75 eV. A zero can also be false where the real crystal has a lower symmetry."}, "notes": ["The calculation keeps the crystal's symmetry, so it could miss a gap that needs orbitals or charges to order, or atoms to pair."], "caution": "The crystal's structure or ground state is in some doubt; see the notes after the results.", "structure": {"cell": {"a": 4.242, "c": 20.806}, "sites": [["Y", "3a", 0, 0, 0], ["Sc", "3b", 0, 0, 0.5], ["Te", "6c", 0, 0, 0.245]], "relaxed_in": "r²SCAN+rVV10", "starting_structure": "a calculated one from the Alexandria database"}, "values": {"band_gap_eV": 0.0, "band_gap_with_spin_orbit_eV": null}, "ground_state": {"method": "r²SCAN+rVV10", "program": "our DFT code", "energy_above_hull_meV_per_atom": 59, "band_gap_eV": 0.0, "band_gap_with_spin_orbit_eV": 0.0, "magnetic_order": "none"}, "repeats": [{"of": "relaxation and ground state", "report": ["Where the record gives no value, any figure that this repeat has for it isn't a value either.", "VASP relaxed YScTe₂ again in r²SCAN+rVV10, from our DFT code's structure but with its own starting spins, with VASP's own PAW files and energies of the elements. Our DFT code's values are in brackets.", "It has space group R-3m, with a = 4.250 Å (4.242 Å), c = 20.797 Å (20.806 Å).", "Formation energy: −1.402 eV per atom (−1.412).", "Volume: 27.11 Å³ per atom (27.02).", "Gap in HSE06: 0.00 eV (0.00).", "Gap in r²SCAN+rVV10: 0.00 eV (0.00)."], "run_times": {"this_calculation": ["The learned potential PET-OMat, finite-difference Hessian to precondition DFT's relaxation, 4 runs (4 atoms): 7 to 11 s each on 4 vCPUs, summing to 34 s.", "Our DFT code, HSE06 single point with band energies (4 atoms, 25 k-points, bands at 3 k-points): 6 s on 16 vCPUs (Intel Xeon)."]}}], "notes_on_the_results": {"notes": ["HSE06 with spin–orbit coupling wasn't run, since so plain a metal would have no gap with it either.", "The remaining notes are on the crystal's structure and ground state.", "Another structure of this formula, one from OQMD in space group P-3m1, lies 45 meV per atom below the crystal."]}, "run_times": {"this_property": ["Our DFT code, HSE06 single point with band energies (4 atoms, 196 k-points, bands at 6 k-points): 25 s on 16 vCPUs (Intel Xeon)."]}}